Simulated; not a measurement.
{"formula": "Cs2TlWF6", "space_group": "Fm-3m", "property": "band gap", "method": {"name": "HSE06, without phonons or spin–orbit coupling", "program": "dft", "known_error": "In our one test on a magnet of a 4d or 5d metal HSE06's gap was about 2 eV wider than the measured one, and in 44 magnetic insulators of 3d metals it missed by 0.7 eV on average."}, "notes": ["The least direct gap is taken within one spin.", "Spin–orbit coupling, which is left out, may narrow this gap.", "In our tests on 202 insulators with thallium, it took 0.15 eV off the gap in the median, and up to 1.0.", "HSE06's band edges were sought on its k-mesh, at points where the ground state's bands lie at or near their edges, and where its own levels pointed to a narrower gap. So a place that symmetry doesn't fix is usually taken from those bands, and is only rough.", "Excitations within a partly filled d shell can absorb light far below this gap.", "An atomic sphere holds only a third to three quarters of a 4d or 5d ion's spin.", "Coordinates of k are in the reciprocal axes of the conventional cell.", "The remaining notes are on the crystal's structure and ground state.", "The gap in r²SCAN+U may be too narrow, but a U on Mo or W can also open a gap in a crystal that is really a metal.", "The magnetic orders were compared without spin–orbit coupling, which is strong on W, and can change which is lowest.", "r²SCAN+U can choose the wrong magnetic order, or give one to a crystal that really has none."], "caution": "The crystal's structure or ground state is in some doubt; see the notes after the results.", "values": {"band_gap_eV": 2.86, "gap_type": "indirect", "valence_top_at": "X", "conduction_bottom_at": "near k = (0.48, 0, 0)", "least_direct_gap_eV": 2.92, "least_direct_gap_at": "near k = (0.48, 0, 0)", "band_gap_with_spin_orbit_eV": null, "sizes_of_the_largest_moments_within_atomic_spheres_μB": {"W": 1.49}}, "structure": {"cell": {"a": 9.439}, "sites": [["Cs", "8c", 0.25, 0.25, 0.25], ["Tl", "4a", 0, 0, 0], ["W", "4b", 0.5, 0.5, 0.5], ["F", "24e", 0.2801, 0, 0]], "relaxed_in": "r²SCAN+U (U = 3 eV on W)", "starting_structure": "a guess, made by putting other elements into a known structure and scaling its cell"}, "ground_state": {"method": "r²SCAN+U", "program": "dft", "energy_above_hull_meV_per_atom": 29, "band_gap_eV": 3.27, "band_gap_with_spin_orbit_eV": 2.84, "magnetic_order": "ferromagnetic", "kind_of_order_is_decided_in_this_method": false}, "notes_on_the_results": {"notes": ["Both edges belong to the majority spin.", "HSE06 with spin–orbit coupling isn't set up here for magnets. The change that the coupling makes in r²SCAN+U would leave a gap of 2.43 eV, but what it does to this partly filled shell there needn't hold in HSE06.", "The remaining notes are on the crystal's structure and ground state.", "The magnetic order is undecided, since the lowest states are too close to rank with confidence.", "The gap depends on the order: in r²SCAN+U and on the same k-points, another state, with opposed spins and no net moment, has a gap that is 0.10 eV wider."]}, "run_times": {"this_property": ["HSE06 single point with band energies (10 atoms, 3×3×3 k-mesh, bands at 4 k-points, spin-polarised): 21 s on 16 vCPUs (Intel Xeon).", "PBEsol+U single point (10 atoms, 16 k-points, spin-polarised): 6 s on 4 vCPUs (Intel Xeon).", "HSE06 single point (10 atoms, 3×3×3 k-mesh, spin-polarised): 15 s on 16 vCPUs (Intel Xeon).", "Together these used 10 vCPU-minutes."]}}